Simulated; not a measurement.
{"formula": "Rb3Na(CO3)2", "space_group": "P-3m1", "property": "band gap", "method": {"name": "HSE06, without phonons or spin–orbit coupling, but for the values that name the coupling", "program": "dft", "known_error": "In our tests on crystals other than halides to which it gave 4 to 6 eV, HSE06 missed 14 measured band gaps by 0.4 eV on average, nearly always too narrow, and 28 edges of absorption by as much, either way."}, "values": {"band_gap_eV": 5.13, "gap_type": "direct", "valence_top_at": "Γ", "conduction_bottom_at": "Γ", "least_direct_gap_eV": 5.13, "band_gap_with_spin_orbit_eV": 5.13}, "structure": {"cell": {"a": 5.751, "c": 6.892}, "sites": [["Rb", "1a", 0, 0, 0], ["Rb", "2d", "1/3", "2/3", 0.2847], ["Na", "1b", 0, 0, 0.5], ["C", "2d", "1/3", "2/3", 0.7157], ["O", "6i", 0.2035, 0.7965, 0.7143]], "relaxed_in": "r²SCAN", "starting_structure": "a calculated one from the Alexandria database"}, "ground_state": {"method": "r²SCAN", "program": "dft", "energy_above_hull_meV_per_atom": 13, "band_gap_eV": 3.97, "magnetic_order": "none"}, "notes_on_the_results": {"notes": ["Spin–orbit coupling doesn't change the gap in r²SCAN on this structure, and so is taken not to change HSE06's."]}, "run_times": {"this_property": ["HSE06 single point with band energies (12 atoms, 36 k-points, bands at 3 k-points): 13 s on 16 vCPUs (Intel Xeon).", "r²SCAN+SOC single point with band energies (12 atoms, 4×4×4 k-mesh, with a search for the band edges over many further k-points): 6 s on 16 vCPUs (Intel Xeon).", "Together these used 5.1 vCPU-minutes.", "Of these, the runs added for a study of the band edges with spin–orbit coupling (methods run: r²SCAN+SOC) used 96 vCPU-seconds.", "A calculation may also rest on runs that weren't added for it."]}}